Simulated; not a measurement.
{"formula": "Hf6In2S", "space_group": "Fm-3m", "property": "elastic stiffness", "method": {"name": "r²SCAN, from the stresses under strains of about 1% with the atoms relaxed, at 0 K", "program": "dft", "known_error": "In our tests of r²SCAN on semiconductors and insulators without moments, the bulk modulus was typically 6% from the measured one (167 crystals), and the shear modulus 4%, mostly too high (57). The strained cells have tetrahedra with Blöchl's correction."}, "notes": ["The constants are the independent ones, in Voigt's notation.", "The first three moduli are a polycrystal's, as Hill's means of Reuss's and Voigt's bounds, and they give the sound speeds and the Debye temperature. The hydrostatic bulk modulus is a single crystal's, in the limit of zero pressure. The minimum conductivity is Cahill's estimate of what vibrations alone would carry in the same solid fully disordered, at high temperature, and isn't the crystal's.", "An elastically stable crystal can still have unstable vibrations.", "The values leave out spin–orbit coupling.", "The remaining notes are on the crystal's structure and ground state.", "In an intermetallic compound, boride, carbide or silicide of a transition metal, the gap in r²SCAN can be too wide as well as too narrow."], "values": {"bulk_modulus_GPa": 114, "shear_modulus_GPa": 52.3, "young_modulus_GPa": 136, "poisson_ratio": 0.3, "elastically_stable": true, "elastic_constants_GPa": {"C11": 172, "C12": 85.2, "C44": 59.1}, "density_g_per_cm3": 11.4, "hydrostatic_bulk_modulus_GPa": 114, "bulk_modulus_bounds_GPa": [114, 114], "shear_modulus_bounds_GPa": [51.7, 52.9], "universal_anisotropy_index": 0.11, "bulk_over_shear_modulus": 2.19, "young_moduli_along_x_y_z_GPa": [116, 116, 116], "linear_compressibilities_along_x_y_z_per_TPa": [2.92, 2.92, 2.92], "longitudinal_sound_speed_km_per_s": 4.01, "transverse_sound_speed_km_per_s": 2.14, "mean_sound_speed_km_per_s": 2.39, "debye_temperature_K": 256, "minimum_lattice_thermal_conductivity_W_per_m_K": 0.6}, "structure": {"cell": {"a": 9.179}, "sites": [["Hf", "24e", 0.2692, 0, 0], ["In", "8c", 0.25, 0.25, 0.25], ["S", "4a", 0, 0, 0]], "relaxed_in": "r²SCAN", "starting_structure": "a calculated one from the Alexandria database"}, "ground_state": {"method": "r²SCAN", "program": "dft", "energy_above_hull_meV_per_atom": 55, "magnetic_order": "none"}, "run_times": {"this_property": ["r²SCAN relaxation in a fixed cell for the elastic constants, 2 runs (9 atoms, 11×11×11 k-mesh, 4 steps): 23 to 38 s each on 16 vCPUs (AMD EPYC)."]}}